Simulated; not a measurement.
{"formula": "Mg2BrCl3", "space_group": "R-3m", "property": "point defect", "of": {"defect": "O on Br's site"}, "method": {"name": "r²SCAN+rVV10 supercell at one k-point, searched from several starting structures in PBEsol, corrected for its size, and set against HSE06's band edges", "program": "VASP 6.6.1, with our DFT code for the band edges and the permittivity, and pydefect 0.10.1 for the correction", "known_error": "Twenty-four acceptors' levels were 0.26 eV from measured ones on average, and mostly too deep; formation energies were 0.5 eV off for Schottky and Frenkel pairs, nearly all in halides, and a like calculation of neutral oxygen vacancies was 0.8 eV off."}, "notes": ["Charges from +3 to −1 were calculated, in a supercell of 48 atoms whose images lie 10.4 Å apart. There, at one mean-value k-point, away from Γ, VASP relaxed 19 defect structures with PBEsol, and then, with r²SCAN+rVV10, the best at each charge that the defect held. A relaxation stops, often at its first step in the second functional, once it is predicted to gain under 4 meV more in the first or 8 meV in the second, and that gain is counted. One that runs out of steps may have up to 50 meV left. The size correction (after Kumagai and Oba) uses a static permittivity of 3.5 to 6.3 by axis.", "The remaining notes are on the crystal's structure and ground state.", "The gap of a halide in r²SCAN+rVV10 is typically 25 to 35% too narrow, by our tests."], "structure": {"cell": {"a": 7.346, "c": 18.01}, "sites": [["Mg", "3a", 0, 0, 0], ["Mg", "9e", 0.5, 0, 0], ["Br", "6c", 0, 0, 0.2459], ["Cl", "18h", 0.1657, 0.8343, 0.5921]], "relaxed_in": "r²SCAN+rVV10", "starting_structure": "a calculated one from the Alexandria database"}, "values": {"host_band_gap_eV": 6.52, "stable_charges": [1, 0, -1], "transition_levels": [{"charges": "+1/0", "above_valence_band_eV": 0.83, "below_conduction_band_eV": 5.69}, {"charges": "0/-1", "above_valence_band_eV": 1.97, "below_conduction_band_eV": 4.55}], "formation_energy_with_fermi_level_at_valence_band_top_eV": {"+1": 1.96, "0": 2.79, "-1": 4.76}, "formation_energy_with_fermi_level_in_mid_gap_eV": 1.5, "growth_for_these_energies": {"favours_the_defect": "most", "chemical_potentials_from_elements_at_0_K_eV": {"O": -3.08, "Br": -1.08}, "in_equilibrium_with": ["Br₂ gas at 1000 K and 1 bar", "solid MgBr₂ from the Materials Project", "solid MgO from the Materials Project"]}, "unpaired_electrons": {"+1": 0, "0": 1, "-1": 0}, "capture_of_a_carrier": {"charge_before": 0, "captures": "electron", "zero_phonon_line_eV": 4.55, "relaxation_energy_eV": 1.16, "mean_phonon_energy_meV": 41, "huang_rhys_factor": 28.1, "classical_barrier_to_nonradiative_capture_eV": 2.49, "emission_peak_if_radiative_eV": 3.4, "emission_width_at_300_K_eV": 0.63}}, "ground_state": {"method": "r²SCAN+rVV10", "program": "our DFT code", "energy_above_hull_meV_per_atom": 5, "magnetic_order": "none"}, "notes_on_the_results": {"notes": ["Aligned by the mean electrostatic potential, HSE06's valence-band top lies 0.54 eV below r²SCAN+rVV10's, and its conduction-band bottom 0.04 eV above r²SCAN+rVV10's, whose gap is 5.94 eV with the supercell's settings. Unless it is said below, a deep level stays put while those edges move, so its depth changes by that edge's shift.", "At a charge of −1, it has 3 Mg at 1.91 Å, where Br had 3 Mg at 2.64 Å, and lies 0.9 Å off the site. At a charge of 0, with one unpaired electron and 83% of the atoms' spin on one O, it has 3 Mg at 2.06 Å, where Br had 3 Mg at 2.64 Å, and lies 1.0 Å off the site. At a charge of +1, it has 1 Cl at 1.71 Å and 2 Mg at 2.00 Å, where Br had 3 Mg at 2.64 Å (of which 1 Mg is now 3.65 Å away), and lies 2.4 Å off the site.", "These energies put the crystal 5 meV per atom above its competing phases of other formulas, which is within the functional's error, so it is taken as level with them, which narrows the chemical potentials' range or fixes them.", "At a charge of 0 the defect can capture an electron from the conduction-band bottom, which frees 4.55 eV. The atoms then move, by 2.4 amu^½ Å in mass-weighted distance, and give 1.16 eV to phonons, so the emission peaks at 3.40 eV. Of that relaxation, 0.31 eV is the correction for the cell's size, mostly for the ions' polarisation beyond it. The motion and its forces are only those within the cell. By the forces that set off that motion, the phonons' mean energy is 41 meV, and so the Huang–Rhys factor is 28. That makes the band 0.51 eV wide at half its height in the cold, and 0.63 eV at 300 K. The two states' parabolas cross 2.5 eV up, which is the classical barrier to capture without light. Any error in HSE06's gap passes into these energies. Stiff modes rule the phonons' mean energy, so the Huang–Rhys factor is a lower bound. In our tests in GaN, this method's emission peaks were 0.15 to 0.9 eV too low.", "Br₂, Cl₂ and O₂ are taken as no richer than at 1000 K and 1 bar, and all else is at 0 K. With the Fermi level less than 1.76 eV below the conduction-band bottom its energy is below zero, so it would form until it had pushed the Fermi level back.", "At a charge of +1 it has moved so far that it is really an interstitial beside a vacancy. Only the nearest neighbours are listed, so longer bonds may be left out. HSE06 often makes so wide a gap too narrow, by a few tenths of an eV or, in the widest, by over 2 eV, so levels may lie further from one edge or both than is given, and one just inside the true gap may be missed. The edges' error also passes into the formation energies of charged states, and of those with a shallow or localised carrier."]}, "run_times": {"this_property": ["Our DFT code, r²SCAN single point, 2 runs (12 atoms): 6 s (3×3×3 k-mesh) and 7 s (5×5×5 k-mesh) on 4 vCPUs.", "Our DFT code, r²SCAN single point with band energies, 3 runs (12 atoms): from 6 s (3×3×3 k-mesh, bands at 3 k-points) to 8 s (4×4×4 k-mesh, bands at 4 k-points) on 4 vCPUs, summing to 22 s.", "Our DFT code, HSE06 single point (12 atoms, 25 k-points): 17 s on 16 vCPUs (Intel Xeon).", "Our DFT code, r²SCAN DFPT Γ-point phonons, permittivity and Born charges with their ground state (12 atoms, 3×3×3 k-mesh, further k-points of its own for the field's response): 21 s on 16 vCPUs (Intel Xeon).", "pydefect, finite-size charge corrections, 20 runs: 2 to 3 s each on 4 vCPUs (AMD EPYC), summing to 42 s.", "Its runs, timed or not, include those on the perfect crystal, and any on an element, but not those behind its hull of competing phases."]}}